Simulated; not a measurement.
{"formula": "PrNi4B", "space_group": "P6/mmm", "property": "orbital make-up of the electronic states", "method": {"name": "r²SCAN, with Löwdin's projections of the states", "program": "our DFT code", "known_error": "In our tests on 61 crystals, our DFT code and VASP agreed within 0.05 eV on a centre and 1 point on a share nine times in ten, but another choice of orbitals often changes a share by 10 to 60% of itself, and typically moves a centre by 0.1 eV, or by 0.3 for an early metal's d and 0.7 for a metal's p."}, "notes": ["Our DFT code projects the states on free atoms' orbitals, made orthogonal by Löwdin's method, and our own script averages over energy, so counts and shares are approximate.", "A shell's centre is the mean energy of the middle 80% of its filled states, over all its element's atoms, and its marks are the means around their 10% and 90% points. Its count includes its share of the bonds, so a formally empty shell has one too.", "Energies are from the Fermi level, and states are counted down to −12 eV, or −17 for Pr 5d and B 2p. A shell may have gaps between its marks, so its centre is a mean and needn't be a level. Weight in a distant band can pull a mark far out, and the centre too.", "Densities of states are of both spins, and are converged to about 5%, except beside narrow peaks and in dips. Those at the Fermi level are averaged over about 0.1 eV, so beside a steep edge they take in its tail.", "The rest of the states lies in shells that aren't named, such as most elements' outer s, or in no orbital, as between the atoms. Most metals' empty p shells aren't projected on, so their neighbours' counts and shares take in part of that weight.", "The d shell of Pr is wide enough to take in part of the neighbours' states, so its weight in the filled states and at the Fermi level can be too high.", "The remaining notes are on the crystal's structure and ground state.", "Pr is calculated as trivalent, with its 4f electrons held in the core, so their moment and levels are left out. Its PAW file is pslibrary's, regenerated with an added f projector that was set by agreement with VASP."], "structure": {"cell": {"a": 5.056, "c": 6.917}, "sites": [["Pr", "1a", 0, 0, 0], ["Pr", "1b", 0, 0, 0.5], ["Ni", "2c", "1/3", "2/3", 0], ["Ni", "6i", 0.5, 0, 0.2938], ["B", "2d", "1/3", "2/3", 0.5]], "relaxed_in": "r²SCAN", "starting_structure": "a calculated one from the Materials Project"}, "values": {"filled_shells": {"Pr 5d": {"electrons_per_atom": 2.5, "centre_eV": -3.01, "lower_mark_eV": -6.4, "upper_mark_eV": -0.9}, "Ni 3d": {"electrons_per_atom": 8.8, "centre_eV": -2.09, "lower_mark_eV": -3.8, "upper_mark_eV": -0.7}, "B 2p": {"electrons_per_atom": 2.6, "centre_eV": -4.31, "lower_mark_eV": -6.4, "upper_mark_eV": -1.4}}, "states_at_the_fermi_level_per_eV_per_atom": 0.38, "mean_states_per_eV_per_atom_in_ranges_from_the_fermi_level": {"−1.5 to 0 eV": 1.35, "−0.3 to 0 eV": 0.41, "0 to 0.3 eV": 0.53, "0 to 1.5 eV": 0.56}, "shares_at_the_fermi_level_percent": {"Ni 3d": 60, "Pr 5d": 15, "B 2p": 9, "the rest": 16}, "states_at_the_fermi_level_per_eV_per_atom_of_its_element": {"Pr 5d": 0.35, "Ni 3d": 0.34, "B 2p": 0.2}}, "ground_state": {"method": "r²SCAN", "program": "our DFT code", "energy_above_hull_meV_per_atom": 0, "magnetic_order_without_4f_moments": "none"}, "notes_on_the_results": {"notes": ["Within 1.5 eV of the Fermi level the density of states, per eV and atom and averaged over about 0.1 eV, is highest (2.69) at the lower end of that range. Within 1.5 eV of the Fermi level it is lowest (0.38) at the Fermi level."]}, "run_times": {"this_property": ["Our DFT code, r²SCAN single point with density of states (12 atoms, 320 k-points, 2,250-point k-mesh for the density of states): 15 s on 16 vCPUs (AMD EPYC)."]}}